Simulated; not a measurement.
{"formula": "Sr6Sc2Al4O15", "space_group": "C2", "property": "point defect", "of": {"defect": "Al on Sc's site"}, "method": {"name": "DD-RSH-CAM supercell at one k-point, with the atoms held where r²SCAN left them after a search in PBEsol, and corrected for its size", "program": "VASP 6.6.1, with our DFT code for the band gap and the permittivities, and pydefect 0.10.1 for the correction"}, "notes": ["Charges from +4 to −2 were calculated, in a supercell of 108 atoms whose images lie 11.7 Å apart. There, at one mean-value k-point, away from Γ, VASP relaxed 24 defect structures with PBEsol, and then, with r²SCAN, the best at each charge that the defect held. A relaxation stops, often at its first step in the second functional, once it is predicted to gain under 4 meV more in the first or 8 meV in the second, and that gain is counted. One that runs out of steps may have up to 50 meV left. The size correction (after Kumagai and Oba) uses a static permittivity of 13.2 to 18.2 by axis.", "An electron that might trap itself beside it wasn't sought. This Al has its usual valence at a charge of 0, so at −2 the last electrons may be trapped on the host's atoms beside it. This Al has no valence electron left to give once the defect's charge is 0, so at +2 the further holes are on the host's atoms. Only the nearest neighbours are listed, so longer bonds may be left out.", "The remaining notes are on the crystal's structure and ground state.", "The gap in r²SCAN is typically 20 to 30% too narrow, by our tests."], "caution": "Some of these results are doubtful; see the notes after them.", "structure": {"cell": {"a": 17.215, "b": 5.626, "c": 7.559, "beta": 91.33}, "sites": [["Sr", "2a", 0, 0, 0], ["Sr", "2b", 0, 0.9401, 0.5], ["Sr", "4c", 0.1621, 0.5464, 0.9722], ["Sr", "4c", 0.1736, 0.5268, 0.4983], ["Sc", "4c", 0.1583, 0.0263, 0.2489], ["Al", "4c", 0.0153, 0.5007, 0.2283], ["Al", "4c", 0.1923, 0.0352, 0.7552], ["O", "2a", 0, 0.4846, 0], ["O", "4c", 0.0549, 0.2225, 0.2779], ["O", "4c", 0.0707, 0.6064, 0.6894], ["O", "4c", 0.0874, 0.7222, 0.2537], ["O", "4c", 0.1401, 0.03, 0.9535], ["O", "4c", 0.1616, 0.0296, 0.5303], ["O", "4c", 0.2383, 0.3012, 0.2278], ["O", "4c", 0.2472, 0.3006, 0.7664]], "relaxed_in": "r²SCAN", "starting_structure": "a guess, made by putting other elements into another crystal's structure, and relaxing or resizing it with learned potentials"}, "values": {"host_band_gap_eV": 7.46, "stable_charges": [2, 0, -2], "transition_levels": [{"charges": "+2/0", "above_valence_band_eV": 1.96, "below_conduction_band_eV": 5.49}, {"charges": "0/-2", "above_valence_band_eV": 6.52, "below_conduction_band_eV": 0.93}]}, "ground_state": {"method": "r²SCAN", "program": "our DFT code", "energy_above_hull_meV_per_atom": 0, "magnetic_order": "none"}, "notes_on_the_results": {"notes": ["VASP then ran DD-RSH-CAM on six of the defect's structures and on the perfect cell, with the atoms held. Those are the states that were stable in r²SCAN or might become so, and the hybrid hasn't tested any other charge. The valence-band top is the perfect cell's highest level, moved by r²SCAN's step from its k-point to the true top, and the gap of 7.5 eV is DD-RSH-CAM's by our DFT code. DD-RSH-CAM's share of exact exchange falls from 100% at short range to 30% at long range, which is the inverse of the crystal's electronic permittivity, and is half way between at 0.3 Å.", "As the Fermi level rises through the gap, the defect's charge goes from +2 to 0, then −2. (+2/0) lies 1.96 eV above the valence-band top and 5.49 eV below the conduction-band bottom. It takes more than one electron at once (negative U), and there the charge +1 lies 0.15 eV higher. (0/−2) lies 6.52 eV above the valence-band top and 0.93 eV below the conduction-band bottom. It takes more than one electron at once (negative U), and there the charge −1 lies 0.38 eV higher.", "Counting from the valence-band top, the study from r²SCAN's energies, in HSE06's gap of 5.8 eV, has (+2/+1) unsettled at 0.07 eV; (+1/0) at 1.04 eV; (0/−2) at 5.30 eV. That puts (+1/0) 4.73 eV and (0/−2) 0.48 eV below HSE06's conduction-band bottom. That study's energy at a charge of +1 isn't plain r²SCAN's, whose self-interaction tends to spread a carrier. The trapped hole's energy is taken from its orbital, as calculated in the same structure without that carrier.", "At a charge of 0, it has 6 O at 1.91 to 2.29 Å, where Sc had 6 O at 2.07 to 2.25 Å. At a charge of −2, it has 5 O at 1.83 to 1.97 Å, where Sc had 6 O at 2.07 to 2.25 Å (of which 1 O is now 2.65 Å away), and lies 0.3 Å off the site, and one O atom has moved 1.3 Å towards the defect's site. At a charge of +2, it has 5 O at 1.76 to 2.19 Å, where Sc had 6 O at 2.07 to 2.25 Å (of which 1 O is now 2.87 Å away), and lies 0.6 Å off the site, and one O atom has moved 1.3 Å off its site, and two O have formed a bond of 1.52 Å.", "At a charge of +2, DD-RSH-CAM leaves a force of 1.7 eV/Å, net of any in the perfect cell, on an atom, so that state might gain up to some tenths of an eV by relaxing. With self-interaction taken out, the study in r²SCAN traps a hole 1.04 eV from the valence-band top, at a charge of +1. Methods can differ by half an eV or more on such a carrier, even on one structure.", "In the study in r²SCAN, the last hole at a charge of +2 is bound hardly more deeply, if at all, than one that traps itself in the perfect crystal, which gains 0.85 eV with its self-interaction avoided. So it may belong or pass to the host, and that charge may not be stable. In the study in r²SCAN, the last electron at a charge of −2 is bound hardly more deeply, if at all, than one that traps itself in the perfect crystal, which gains perhaps 0.50 eV with its self-interaction avoided. So it may belong or pass to the host, and that charge may not be stable. In our tests on nine oxides of Zn, Cd or main-group metals, DD-RSH-CAM's gap was always wider than the measured one, by 0.7 eV on average. So this gap may be too wide, and levels may lie nearer one edge or both than is given."], "on_the_method": {"known_error": "This sort of defect wasn't checked systematically, but donors' levels deeper than 0.1 eV were 0.4 eV from measured ones on average, and anion vacancies' 0.2 eV."}}, "run_times": {"this_property": ["Our DFT code, r²SCAN DFPT permittivity and Born charges with their ground state (27 atoms, 24 k-points, further k-points of its own for the field's response): 16 s on 16 vCPUs (AMD EPYC).", "Our DFT code, RPA@r²SCAN dielectric matrix at one q-point with its ground state (27 atoms, 3 k-points, 1,527 empty bands, 150 eV screening cutoff): 4.3 min on 16 vCPUs (Intel Xeon).", "Our DFT code, DD-RSH-CAM single point (27 atoms, 15 k-points): 3.4 min on 16 vCPUs (Intel Xeon).", "Our DFT code, DD-RSH-CAM's screened stand-in single point with band energies (27 atoms, 15 k-points, bands at 2 k-points): 93 s on 16 vCPUs (Intel Xeon).", "Our DFT code, r²SCAN single point (27 atoms, 24 k-points): 25 s on 4 vCPUs (Intel Xeon).", "Our DFT code, HSE06 single point with band energies (27 atoms, 15 k-points, bands at 2 k-points): 97 s on 16 vCPUs (Intel Xeon).", "Our DFT code, r²SCAN single point with band energies (27 atoms, 50 k-points, bands at 4 k-points): 13 s on 16 vCPUs (Intel Xeon).", "Our DFT code, r²SCAN DFPT Γ-point phonons, permittivity and Born charges with their ground state (27 atoms, 24 k-points, further k-points of its own for the field's response): 82 s on 16 vCPUs (Intel Xeon).", "pydefect, finite-size charge corrections, 35 runs: 2 to 5 s each on 4 vCPUs, summing to 90 s.", "Its runs, timed or not, include those on the perfect crystal, and the semilocal search for the defect's structures."]}}